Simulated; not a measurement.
{"formula": "Ru2TiGe", "space_group": "P4/mmm", "property": "Bader charges", "method": {"name": "r²SCAN, with Bader's analysis of the density", "program": "our DFT code", "known_error": "In our tests on over 100 crystals, our DFT code's and VASP's mean charges of an element differed by 0.01 e in the median, and by about 0.3 e at most, in perchlorates, where our DFT code's match a calculation with all the electrons."}, "notes": ["A Bader charge is not an oxidation state: in a salt it's usually smaller, and in an alloy it also counts how the atoms share the space.", "Our own script averages the atoms' charges, and gives any maximum of the density on a bond between two like atoms of a non-metal or metalloid to those atoms.", "Electrons between the atoms, as in an electride, count as an atom's unless the density has a maximum there."], "values": {"mean_charges_e": {"Ru": -0.8, "Ti": 1.47, "Ge": 0.13}, "mean_basin_volumes_Å3": {"Ru": 16.7, "Ti": 8.7, "Ge": 13.0}}, "structure": {"cell": {"a": 4.226, "c": 3.091}, "sites": [["Ru", "2e", 0, 0.5, 0.5], ["Ti", "1a", 0, 0, 0], ["Ge", "1c", 0.5, 0.5, 0]], "relaxed_in": "r²SCAN", "starting_structure": "a calculated one from the Open Quantum Materials Database"}, "ground_state": {"method": "r²SCAN", "program": "our DFT code", "energy_above_hull_meV_per_atom": 85, "magnetic_order": "none"}, "notes_on_the_results": {"notes": ["The remaining notes are on the crystal's structure and ground state.", "The crystal lies 85 meV per atom above another structure of this formula, one from the Materials Project in space group Fm-3m."]}, "run_times": {"this_property": ["Our DFT code, r²SCAN single point with Bader charges (4 atoms, 3,630 k-points): 16 s on 4 vCPUs (AMD EPYC)."]}}